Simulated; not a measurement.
{"title": "CH₃* + H* → CH₄(g), at an adatom and the nearest rest atom (Si–CH₃ and Ge–H) on Si(111)-2×2 with adatoms", "sort": "recombinative desorption", "process": "epitaxy on Si from the vapour, or its doping, pretreatment or contamination", "equation": "CH₃* + H* → CH₄(g)", "surface": "Si(111)-2×2 with adatoms: one adatom over a second-layer atom (the T4 site) and one rest atom in each 2×2 unit, as a model of the clean face's larger reconstruction. It is clean but for the reacting site. The site is an adatom and the nearest rest atom (Si and Ge), of which the first bears CH₃ and the second H. In the equation, * marks a group on the surface.", "series": [{"series": "recombinative desorption, as the reaction changes (crystal: Si; face: (111)-2×2 with adatoms; cover of the other sites: none; site: an adatom and the nearest rest atom; site's atoms: Si and Ge)", "what_changes": "the reaction", "here": "CH₃* + H* → CH₄(g), at an adatom and the nearest rest atom (Si–CH₃ and Ge–H)"}, {"series": "recombinative desorption, as the face changes (reaction: CH₃* + H* → CH₄(g); crystal: Si; cover of the other sites: none; site's atoms: Si and Ge)", "what_changes": "the face", "here": "(111)-2×2 with adatoms, at an adatom and the nearest rest atom (Si–CH₃ and Ge–H)"}, {"series": "recombinative desorption, as the site's atoms change (reaction: CH₃* + H* → CH₄(g); crystal: Si; face: (111)-2×2 with adatoms; cover of the other sites: none; site: an adatom and the nearest rest atom)", "what_changes": "the site's atoms", "here": "at an adatom and the nearest rest atom (Si–CH₃ and Ge–H)"}], "method": {"slab": "The slab has 8 atomic layers, and was built at the bulk's r²SCAN+rVV10 lattice constants. Its lowest two layers are held, as is the underside's ending of H. The top's reconstruction and cover were chosen, and weren't tested against others. For this record DFT relaxed all but the 36 held atoms of the slab's 116 (GeSi₉₈CH₁₆), in a periodic cell of 13.31 by 13.31 Å at 60° (1.54 nm²) that is 27.5 Å high.", "dft": "Plane-wave PAW DFT in our DFT code, with a cutoff of 510 eV (around which the plane waves fade out), a 2×2 mesh of k-points shifted from Γ by 0.5 and 0.5 of a step, Gaussian smearing of 0.02 eV and a dipole correction. Each gas is one molecule in a box, at the same cutoff. Structures were converged on r²SCAN+rVV10's own forces, to 0.03 eV/Å unless a doubt says otherwise, by our optimiser, in which a learned potential only chooses the next point. Each energy is then a single point with a search for lower electronic states, magnetic ones included. The values in HSE06-D3(BJ), rev-vdW-DF2 and RPBE are such single points on r²SCAN+rVV10's structures, and not those methods' own minima or saddles. RPBE has no dispersion term, so can put a state that dispersion binds, as it does a large adsorbed molecule, far too high.", "search": "Paths were searched with the potential PET-MAD (PET-MAD-S 1.6, learned from r²SCAN without spin), with D3(BJ) added. From 2 choices of reacting atoms it relaxed 110 poses with the bonds half made, tried to climb from 16 of them to saddles, and drove the bonds from 10 other starts, and found 9 paths, repeats included. 2 of the lowest paths were then tried in DFT. The record gives one that runs downhill from the gas if there is one, and otherwise the lowest, preferring those without side reactions. Each saddle has a negative curvature in DFT, and was followed down on both sides. A lower path, or another reaction altogether, may exist.", "zero_point_terms": "They are harmonic, from the vibrations of 16 atoms at and around the reacting bonds, with all the others held. Each is for r²SCAN+rVV10's own states, and needn't suit a method whose value is between others."}, "known_errors": ["This sort of step missed our check against measurements. Against 6 measured barriers to the desorption of H₂ from Si, Ge and diamond, and of HCl and HBr from Ge, with zero-point terms added and the lowest of our mechanisms for each, r²SCAN+rVV10 was off by 0.33 eV on average (15% of their mean size), and too high in 4. On the same structures the error was 0.34 eV (15%) in HSE06-D3(BJ), 0.43 eV (19%) in rev-vdW-DF2, 0.49 eV (21%) in RPBE. Of 8 differences over 0.3 eV between those cases, r²SCAN+rVV10 had the right sign in 8, and was off by 0.63 eV (39%) on average. Most of the references rest on desorption peaks with an assumed prefactor, and are uncertain by about 15%. The largest misses, on diamond, are each for one mechanism. ", "In 94 random steps of this kind, a second search with two to four times the tries found a path more than 0.1 eV lower, or one with no barrier, in 6, where barriers averaged 1.0 eV. Six slower ones hadn't ended, and neither search can find a mechanism that wasn't among its routes.", "On our structures, mostly of non-metals, VASP's single points repeated 133 of r²SCAN+rVV10's barriers to 0.008 eV on average (1% of their mean size), and 159 reaction energies to 0.012 eV (1%). A finer k-mesh moved such values by under 0.01 eV on average (under 1%), and by 0.17 eV at most.", "Energies are electronic ones, extrapolated to no smearing, with no zero-point, thermal or entropy terms and no spin–orbit coupling. They hold for this slab and coverage, and the slab's size wasn't varied for this case."], "reacting_bonds": {"site_and_mechanism": "the two groups join and leave", "bonds_to_form": ["C113–H112"], "bonds_to_break": ["Si110–C113", "Ge3–H112"], "bonds_free_to_break_or_stay": ["Si110–Si4"]}, "outcome": "One saddle was found on the path.", "values": [{"quantity": "barrier", "definition": "The energy of the saddle less that of the surface before the step.", "eV": {"r²SCAN+rVV10": 2.89, "HSE06-D3(BJ)": 3.05, "rev-vdW-DF2": 2.89, "RPBE": 2.84}, "agreement": "The slab's 3 methods with dispersion span 0.16 eV, or 6% of r²SCAN+rVV10's value.", "zero_point_term_to_add_eV": {"r²SCAN+rVV10": -0.17}}, {"quantity": "reverse barrier", "definition": "The energy of the saddle less that of the path's end.", "eV": {"r²SCAN+rVV10": 1.9, "HSE06-D3(BJ)": 1.98, "rev-vdW-DF2": 2.17, "RPBE": 2.21}, "agreement": "The slab's 3 methods with dispersion span 0.27 eV, or 14% of r²SCAN+rVV10's value.", "zero_point_term_to_add_eV": {"r²SCAN+rVV10": -0.2}}, {"quantity": "reaction energy", "definition": "The energy of the products apart less that of the surface before the step. It's negative where the step releases energy. The surface after is the lowest of 2 relaxed forms.", "eV": {"r²SCAN+rVV10": 1.08, "HSE06-D3(BJ)": 1.2, "rev-vdW-DF2": 0.8, "RPBE": 0.59}, "agreement": "The slab's 3 methods with dispersion agree on the sign, and span 0.40 eV, or 37% of r²SCAN+rVV10's value. RPBE, without dispersion, has the same sign as r²SCAN+rVV10.", "zero_point_term_to_add_eV": {"r²SCAN+rVV10": 0.0}}, {"quantity": "reaction energy before anything leaves", "definition": "The energy of the path's end less that of the surface before the step.", "eV": {"r²SCAN+rVV10": 0.99, "HSE06-D3(BJ)": 1.07, "rev-vdW-DF2": 0.71, "RPBE": 0.63}, "agreement": "The slab's 3 methods with dispersion agree on the sign, and span 0.36 eV, or 36% of r²SCAN+rVV10's value. RPBE, without dispersion, has the same sign as r²SCAN+rVV10.", "zero_point_term_to_add_eV": {"r²SCAN+rVV10": 0.03}}, {"quantity": "desorption energy of what leaves", "definition": "The energy of the products apart less that of the path's end. It includes the surface's relaxation afterwards, and no barrier to it was searched for.", "eV": {"r²SCAN+rVV10": 0.09, "HSE06-D3(BJ)": 0.12, "rev-vdW-DF2": 0.09, "RPBE": -0.04}, "agreement": "The slab's 3 methods with dispersion agree on the sign, and span 0.03 eV. RPBE, without dispersion, has the opposite sign to r²SCAN+rVV10.", "zero_point_term_to_add_eV": {"r²SCAN+rVV10": -0.03}}], "rate_constants": {"about": "log₁₀ of rates in s⁻¹ over one saddle at one site, by harmonic transition-state theory. Each takes its method's energies, and r²SCAN+rVV10's quantum vibrations of the atoms that the zero-point terms cover, with those under 50 cm⁻¹ raised to that. The spread is that of the methods with dispersion. It isn't the whole error, since tunnelling, other paths, anharmonic motion and the other atoms' entropy are left out. None is given where a barrier is too low for the theory, or from a molecule that the method binds by under 3kT. They haven't been checked against measurements, and aren't rates of growth or etching.", "tables": [{"of": "From the surface before the step over the saddle.", "rates": [{"celsius": 400, "log10_per_second": {"r²SCAN+rVV10": -5.4, "HSE06-D3(BJ)": -6.6, "rev-vdW-DF2": -5.3, "RPBE": -5.0}, "spread_in_decades": 1.3}, {"celsius": 600, "log10_per_second": {"r²SCAN+rVV10": -0.5, "HSE06-D3(BJ)": -1.4, "rev-vdW-DF2": -0.5, "RPBE": -0.2}, "spread_in_decades": 0.9}, {"celsius": 800, "log10_per_second": {"r²SCAN+rVV10": 2.6, "HSE06-D3(BJ)": 1.8, "rev-vdW-DF2": 2.6, "RPBE": 2.8}, "spread_in_decades": 0.8}, {"celsius": 1000, "log10_per_second": {"r²SCAN+rVV10": 4.7, "HSE06-D3(BJ)": 4.1, "rev-vdW-DF2": 4.7, "RPBE": 4.9}, "spread_in_decades": 0.6}]}]}, "notes": ["HSE06-D3(BJ)'s values are less sure, since the program warned of the saddle (dispersion reference change)."], "states": {"about": "All of these are r²SCAN+rVV10's, unless a key names another method. An atom's number is its place in the cell, and a bonded neighbour is any atom within about 1.3 times the sum of the covalent radii, which at a saddle can be a mere contact. Energies count from the surface before the step, with any arriving gas far away. An imaginary wavenumber is from DFT's curvature along a direction that the optimiser's model gave, so its size is a lower limit. Stiff vibrations are the harmonic ones above 1300 cm⁻¹, of the atoms around the reacting bonds alone. Bader's charges are left out where their basins were doubtful, and on a slab with covalent bonds between like atoms, where their signs can mislead. Löwdin's are on another scale, and are too positive by the electrons that their orbitals miss, as their mean shows. Atoms' moments are Hirshfeld's. A slab's gap and edges are those of the whole thin slab at its k-points, surface states and underside included, so they aren't the material's own. Those points omit Γ, so they can overstate even the slab's gap, and serve only to compare states. Where a molecule has no bound empty level, its LUMO is a state of its box. The dipole is the whole cell's, and is positive where its positive end is on top.", "in_order": [{"state": "the surface before the step", "is": "a minimum", "energy_eV": 0.0, "lengths_Å": {"C113–H112": 4.75, "Si110–C113": 1.88, "Ge3–H112": 1.54, "Si110–Si4": 2.46}, "stiff_vibrations_per_cm": [1440, 1442, 2054, 3025, 3112, 3113], "bonded_neighbours_Å": {"Ge3": "H112 1.54, Si15 2.37, Si14 2.37, Si17 2.37", "Si4": "Si16 2.36, Si13 2.41, Si18 2.42, Si110 2.46", "Si110": "C113 1.88, Si4 2.46, Si2 2.46, Si6 2.46, Si16 2.69", "H112": "Ge3 1.54", "C113": "H115 1.09, H116 1.09, H114 1.09, Si110 1.88"}, "loewdin_charges_e": {"Ge3": 0.03, "Si4": 0.0, "Si110": 0.46, "H112": -0.02, "C113": -0.74, "mean of all atoms": 0.04}, "gap_eV": {"r²SCAN+rVV10": 0.73, "HSE06-D3(BJ)": 1.04}, "band_edges_from_the_vacuum_eV": {"r²SCAN+rVV10": {"highest_filled": -4.78, "lowest_empty": -4.06}, "HSE06-D3(BJ)": {"highest_filled": -4.93, "lowest_empty": -3.89}}, "dipole_e_Å": 0.07}, {"state": "the path's start", "is": "a minimum", "energy_eV": 0.0, "lengths_Å": {"C113–H112": 4.76, "Si110–C113": 1.88, "Ge3–H112": 1.54, "Si110–Si4": 2.46}}, {"state": "the saddle", "is": "a saddle", "energy_eV": 2.89, "lengths_Å": {"C113–H112": 2.09, "Si110–C113": 3.97, "Ge3–H112": 1.56, "Si110–Si4": 2.5}, "angles_deg": {"Si110–C113–H112": 87, "Ge3–H112–C113": 154}, "imaginary_wavenumber_per_cm": 111, "stiff_vibrations_per_cm": [1393, 1393, 1766, 3097, 3278, 3281], "bonded_neighbours_Å": {"Ge3": "H112 1.56, Si15 2.37, Si14 2.37, Si17 2.37", "Si4": "Si16 2.36, Si13 2.40, Si18 2.40, Si110 2.50", "Si110": "Si4 2.50, Si2 2.51, Si6 2.51, Si16 2.58", "H112": "Ge3 1.56", "C113": "H114 1.08, H115 1.08, H116 1.08"}, "loewdin_charges_e": {"Ge3": 0.03, "Si4": 0.03, "Si110": 0.07, "H112": 0.0, "C113": -0.48, "mean of all atoms": 0.04}, "moments_muB": {"cell": 0.0, "C113": 0.7, "Si110": -0.33}, "gap_eV": {"r²SCAN+rVV10": 0.23, "HSE06-D3(BJ)": 0.49}, "dipole_e_Å": -0.13}, {"state": "the path's end", "is": "a minimum", "energy_eV": 0.99, "lengths_Å": {"C113–H112": 1.09, "Si110–C113": 3.72, "Ge3–H112": 3.25, "Si110–Si4": 2.47}, "bonded_neighbours_Å": {"Ge3": "Si15 2.42, Si17 2.42, Si14 2.42", "Si4": "Si16 2.39, Si13 2.40, Si18 2.40, Si110 2.47", "Si110": "Si16 2.40, Si4 2.47, Si2 2.47, Si6 2.47", "H112": "C113 1.09", "C113": "H114 1.09, H116 1.09, H115 1.09, H112 1.09"}, "loewdin_charges_e": {"Ge3": -0.22, "Si4": 0.07, "Si110": 0.15, "H112": 0.2, "C113": -0.65, "mean of all atoms": 0.04}, "gap_eV": {"r²SCAN+rVV10": 0.81, "HSE06-D3(BJ)": 1.13}, "dipole_e_Å": -0.19}, {"state": "the surface after the step", "is": "a minimum", "lengths_Å": {"Si110–Si4": 2.47}, "bonded_neighbours_Å": {"Ge3": "Si14 2.42, Si17 2.42, Si15 2.42", "Si4": "Si16 2.39, Si13 2.40, Si18 2.40, Si110 2.47", "Si110": "Si16 2.40, Si4 2.47, Si2 2.47, Si6 2.47"}, "loewdin_charges_e": {"Ge3": -0.21, "Si4": 0.07, "Si110": 0.15, "mean of all atoms": 0.04}, "gap_eV": {"r²SCAN+rVV10": 0.8, "HSE06-D3(BJ)": 1.12}, "band_edges_from_the_vacuum_eV": {"r²SCAN+rVV10": {"highest_filled": -5.1, "lowest_empty": -4.3}, "HSE06-D3(BJ)": {"highest_filled": -5.23, "lowest_empty": -4.1}}, "dipole_e_Å": -0.21}, {"state": "the leaving gas", "is": "a molecule of CH₄", "lengths_Å": {"C113–H112": 1.09}, "bonded_neighbours_Å": {"H112": "C113 1.09", "C113": "H112 1.09, H116 1.09, H115 1.09, H114 1.09"}, "loewdin_charges_e": {"H112": 0.21, "C113": -0.65, "mean of all atoms": 0.04}, "homo_lumo_gap_eV": {"r²SCAN+rVV10": 9.74, "HSE06-D3(BJ)": 10.18}}]}, "structures": {"about": "Positions in Å of the reacting groups and the atoms that hold them, with the vacuum along +z. The slab is periodic in its plane, so two bonded atoms may be printed a cell apart. The minima and saddles are r²SCAN+rVV10's.", "the path's start": "Si2 9.02 0.17 17.66; Ge3 5.55 1.92 17.79; Si4 11.99 1.92 17.65; Si6 9.02 3.67 17.66; Si13 13.19 -0.09 17.08; Si14 6.70 -0.01 17.03; Si15 3.31 1.92 17.01; Si16 9.99 1.92 16.40; Si17 6.70 3.85 17.03; Si18 13.19 3.94 17.08; Si110 10.00 1.92 19.09; H112 5.53 1.92 19.32; C113 10.00 1.92 20.96; H114 10.58 1.08 21.33; H115 10.44 2.85 21.34; H116 8.98 1.84 21.35", "the saddle": "Si2 8.99 0.12 17.65; Ge3 5.55 1.92 17.79; Si4 12.05 1.92 17.64; Si6 8.99 3.73 17.64; Si13 13.20 -0.11 17.07; Si14 6.69 -0.01 17.01; Si15 3.31 1.92 17.01; Si16 9.99 1.92 16.49; Si17 6.69 3.85 17.01; Si18 13.21 3.95 17.07; Si110 10.00 1.92 19.07; H112 5.62 1.92 19.35; C113 6.63 1.91 21.17; H114 5.75 1.91 21.80; H115 7.13 2.84 20.95; H116 7.13 0.98 20.94", "the path's end": "Si2 8.93 0.09 17.57; Ge3 5.54 1.92 18.27; Si4 12.09 1.92 17.57; Si6 8.93 3.76 17.57; Si13 13.23 -0.13 17.06; Si14 6.59 0.11 17.06; Si15 3.45 1.93 17.05; Si16 9.98 1.93 16.45; Si17 6.59 3.74 17.06; Si18 13.23 3.97 17.06; Si110 9.99 1.92 18.85; H112 7.36 1.83 20.96; C113 7.88 1.83 21.91; H114 7.15 1.83 22.72; H115 8.50 2.73 21.99; H116 8.51 0.95 21.99"}, "run_times": ["relaxations with the learned potential PET-MAD and D3(BJ) (116 atoms): 30 s on 8 vCPUs (Intel Xeon).", "search for the step's paths with the learned potential PET-MAD and D3(BJ) (116 atoms): 2,477 s on 16 vCPUs (AMD EPYC).", "r²SCAN+rVV10 relaxation in our DFT code, with the learned potential PET-MAD choosing the steps, 3 runs (111 to 116 atoms): 66 to 134 s each on 16 vCPUs (AMD EPYC, Intel Xeon).", "r²SCAN+rVV10 single point in our DFT code, with a search for lower electronic states, 7 runs (111 to 116 atoms): 158 to 731 s each on 16 vCPUs (AMD EPYC, Intel Xeon, Intel Xeon 6975P-C).", "r²SCAN+rVV10 search for saddles and their ends in our DFT code, with the learned potential PET-MAD choosing the steps (116 atoms): 6,800 s on 16 vCPUs (Intel Xeon).", "r²SCAN+rVV10 relaxation of a molecule in our DFT code, with the learned potential PET-MAD choosing the steps (5 atoms): 17 s on 8 vCPUs (AMD EPYC).", "r²SCAN+rVV10 single point of a molecule in our DFT code, with a search for lower electronic states (5 atoms): 60 s on 8 vCPUs (Intel Xeon).", "rev-vdW-DF2 single point of a molecule in our DFT code, with a search for lower electronic states (5 atoms): 21 s on 8 vCPUs (Intel Xeon).", "RPBE single point of a molecule in our DFT code, with a search for lower electronic states (5 atoms): 13 s on 8 vCPUs (Intel Xeon).", "HSE06-D3(BJ) single point of a molecule in our DFT code, with a search for lower electronic states (5 atoms): 21 s on 8 vCPUs (Intel Xeon).", "rev-vdW-DF2 single point in our DFT code, with a search for lower electronic states (116 atoms): 362 s on 16 vCPUs (Intel Xeon).", "RPBE single point in our DFT code, with a search for lower electronic states (116 atoms): 100 s on 16 vCPUs (AMD EPYC).", "HSE06-D3(BJ) single point in our DFT code, with a search for lower electronic states (116 atoms): 1,062 s on 16 vCPUs (AMD EPYC 9755).", "rev-vdW-DF2 single points on 3 structures in our DFT code, with a search for lower electronic states (116 atoms): 523 s on 16 vCPUs (Intel Xeon 6975P-C).", "RPBE single points on 3 structures in our DFT code, with a search for lower electronic states (116 atoms): 2,950 s on 16 vCPUs (Intel Xeon).", "HSE06-D3(BJ) single points on 3 structures in our DFT code, with a search for lower electronic states (116 atoms): 2,639 s on 16 vCPUs (Intel Xeon).", "r²SCAN+rVV10 force constants by finite differences in our DFT code, 4 runs (111 to 116 atoms): 818 to 4,299 s each on 16 vCPUs (AMD EPYC, Intel Xeon 6975P-C).", "r²SCAN+rVV10 force constants by finite differences in our DFT code (5 atoms): 101 s on 8 vCPUs (Intel Xeon)."]}